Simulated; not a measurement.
{"series": "on several surfaces: B(OMe)₃ binds at X–H and loses OMe as MeOH", "what_changes": "the surface", "about": "These values are gathered from the members' own records, and the series may have further members that aren't given here. A pair of members is compared in the methods that have both. The methods disagree on it if two put it in opposite orders, each by more than any stated margin, and it's otherwise too close to tell if one is within that margin. Signs are counted likewise. A percentage is null where the mean size is within the margin. Agreement between methods doesn't show that they're right.", "quantities": [{"quantity": "the barrier from the lowest earlier minimum on the surface to the saddle, in eV", "methods_and_checks": [{"for": ["Si(100)-(2×1), with one H on each dimer atom"], "about": "Plane-wave PAW DFT on slabs in VASP 6.6.1, with no zero-point terms. A learned potential proposed the structures, r²SCAN+rVV10 converged them, and any other method is a single point on those. This sort of step hasn't been checked against measurements. Where 17 of our saddles' energies from the gas were set against experiments, mostly for small molecules on silicon and metals, r²SCAN+rVV10 was off by 0.38 eV on average (70% of their mean size), and too low in 16. On the same structures the error was 0.30 eV (55%) in rev-vdW-DF2, 0.28 eV (51%) in RPBE. These checks, and any counts of repeated searches, are from calculations in our DFT code, another code. On our DFT code's structures for 81 cases, VASP's barriers and energies differed from that code's by a mean 0.016 eV in r²SCAN+rVV10 (1.4% of their mean size), by 0.009 eV or less in HSE06-D3(BJ) and RPBE (under 1%), and by 0.031 eV in rev-vdW-DF2 (3%). In the 38 quickest of 64 cases that were repeated whole, r²SCAN+rVV10's values differed by a median 0.013 eV (1%). But three of those searches ended with another path or site, and had values up to fourfold, or 1.5 eV, apart. RPBE has no dispersion term, so can put a state that dispersion binds, as it does a large adsorbed molecule, far too high. The methods' agreement is therefore also counted without it. A value “on a cluster” is a hybrid's on the slab, corrected to the named method on a cluster that is cut from it, and so isn't independent of that hybrid's."}, {"for": ["α-cristobalite SiO₂(101) with 4.9 single silanols per nm²", "β-Si₃N₄(0001) with 6.0 NH₂ and 6.0 NH per nm²"], "about": "Plane-wave PAW DFT on slabs in VASP 6.6.1, with no zero-point terms. A learned potential proposed the structures, r²SCAN+rVV10 converged them, and any other method is a single point on those. This sort of step missed our check against measurements. Against 4 measured apparent activation energies, of silanes with silica's OH and of water with Al–CH₃, with zero-point terms added, r²SCAN+rVV10 was off by 0.27 eV on average (31% of their mean size), and too low in 2. On the same structures the error was 0.26 eV (30%) in HSE06-D3(BJ), 0.28 eV (33%) in rev-vdW-DF2, 0.48 eV (56%) in RPBE. Of 5 differences over 0.3 eV between those cases, r²SCAN+rVV10 had the right sign in 3, and was off by 0.45 eV (55%) on average. One reference was measured in supercritical CO₂, and one is our slope through two measured rates. No barrier of a metal precursor, or on a nitride, was checked. As a rough test of energies, one molecule's ligand exchanges in r²SCAN+rVV10 released this share of a whole cycle's measured heat, which includes the film's condensation: 72% for Al₂O₃. These checks, and any counts of repeated searches, are from calculations in our DFT code, another code. On our DFT code's structures for 81 cases, VASP's barriers and energies differed from that code's by a mean 0.016 eV in r²SCAN+rVV10 (1.4% of their mean size), by 0.009 eV or less in HSE06-D3(BJ) and RPBE (under 1%), and by 0.031 eV in rev-vdW-DF2 (3%). In the 38 quickest of 64 cases that were repeated whole, r²SCAN+rVV10's values differed by a median 0.013 eV (1%). But three of those searches ended with another path or site, and had values up to fourfold, or 1.5 eV, apart. RPBE has no dispersion term, so can put a state that dispersion binds, as it does a large adsorbed molecule, far too high. The methods' agreement is therefore also counted without it. A value “on a cluster” is a hybrid's on the slab, corrected to the named method on a cluster that is cut from it, and so isn't independent of that hybrid's."}], "members": [{"member": "Si(100)-(2×1), with one H on each dimer atom", "r²SCAN+rVV10": 1.97, "CCSD(T) on a cluster": 2.15, "HSE06-D3(BJ)": 1.91, "rev-vdW-DF2": 1.88, "RPBE": 2.15, "ωB97M-V on a cluster": 2.11}, {"member": "α-cristobalite SiO₂(101) with 4.9 single silanols per nm²", "r²SCAN+rVV10": 1.09, "CCSD(T) on a cluster": 1.28, "HSE06-D3(BJ)": 1.19, "rev-vdW-DF2": 0.98, "RPBE": 1.3, "ωB97M-V on a cluster": 1.27}, {"member": "β-Si₃N₄(0001) with 6.0 NH₂ and 6.0 NH per nm²", "r²SCAN+rVV10": 1.14, "HSE06-D3(BJ)": 1.19, "rev-vdW-DF2": 1.13, "RPBE": 1.79, "ωB97M-V on a cluster": 1.28}], "agreement": {"margin": 0.03, "all methods but CCSD(T) on a cluster and RPBE and ωB97M-V on a cluster": {"on_each_member's_sign": {"agree": 3, "disagree": 0}, "on_each_pair's_order": {"agree": 2, "disagree": 0, "too_close_to_tell": 1}}, "all methods": {"on_each_member's_sign": {"agree": 3, "disagree": 0}, "on_each_pair's_order": {"agree": 2, "disagree": 0, "too_close_to_tell": 1}}, "HSE06-D3(BJ) against r²SCAN+rVV10": {"on_each_member's_sign": {"agree": 3, "disagree": 0}, "on_each_pair's_order": {"agree": 2, "disagree": 0, "too_close_to_tell": 1}, "mean_difference": 0.03, "mean_absolute_difference_as_percent_of_the_mean_size": 5.0, "mean_absolute_difference_in_changes_between_members_as_percent_of_their_mean_size": 18.2}, "rev-vdW-DF2 against r²SCAN+rVV10": {"on_each_member's_sign": {"agree": 3, "disagree": 0}, "on_each_pair's_order": {"agree": 3, "disagree": 0}, "mean_difference": -0.07, "mean_absolute_difference_as_percent_of_the_mean_size": 5.0, "mean_absolute_difference_in_changes_between_members_as_percent_of_their_mean_size": 11.4}, "RPBE against r²SCAN+rVV10": {"on_each_member's_sign": {"agree": 3, "disagree": 0}, "on_each_pair's_order": {"agree": 3, "disagree": 0}, "mean_difference": 0.347, "mean_absolute_difference_as_percent_of_the_mean_size": 24.8, "mean_absolute_difference_in_changes_between_members_as_percent_of_their_mean_size": 53.4}, "ωB97M-V on a cluster against r²SCAN+rVV10": {"on_each_member's_sign": {"agree": 3, "disagree": 0}, "on_each_pair's_order": {"agree": 2, "disagree": 0, "too_close_to_tell": 1}, "mean_difference": 0.153, "mean_absolute_difference_as_percent_of_the_mean_size": 11.0, "mean_absolute_difference_in_changes_between_members_as_percent_of_their_mean_size": 4.5}, "CCSD(T) on a cluster against r²SCAN+rVV10": {"on_each_member's_sign": {"agree": 2, "disagree": 0}, "on_each_pair's_order": {"agree": 1, "disagree": 0}, "mean_difference": 0.185, "mean_absolute_difference_as_percent_of_the_mean_size": 12.1, "mean_absolute_difference_in_changes_between_members_as_percent_of_their_mean_size": 1.1}}}, {"quantity": "the largest rise on the whole way from the reactants to the products, any desorption included, in eV", "methods_and_checks": [{"for": ["Si(100)-(2×1), with one H on each dimer atom"], "about": "Plane-wave PAW DFT on slabs in VASP 6.6.1, with no zero-point terms. A learned potential proposed the structures, r²SCAN+rVV10 converged them, and any other method is a single point on those. This sort of step hasn't been checked against measurements. Where 17 of our saddles' energies from the gas were set against experiments, mostly for small molecules on silicon and metals, r²SCAN+rVV10 was off by 0.38 eV on average (70% of their mean size), and too low in 16. On the same structures the error was 0.30 eV (55%) in rev-vdW-DF2, 0.28 eV (51%) in RPBE. These checks, and any counts of repeated searches, are from calculations in our DFT code, another code. On our DFT code's structures for 81 cases, VASP's barriers and energies differed from that code's by a mean 0.016 eV in r²SCAN+rVV10 (1.4% of their mean size), by 0.009 eV or less in HSE06-D3(BJ) and RPBE (under 1%), and by 0.031 eV in rev-vdW-DF2 (3%). In the 38 quickest of 64 cases that were repeated whole, r²SCAN+rVV10's values differed by a median 0.013 eV (1%). But three of those searches ended with another path or site, and had values up to fourfold, or 1.5 eV, apart. RPBE has no dispersion term, so can put a state that dispersion binds, as it does a large adsorbed molecule, far too high. The methods' agreement is therefore also counted without it. A value “on a cluster” is a hybrid's on the slab, corrected to the named method on a cluster that is cut from it, and so isn't independent of that hybrid's."}, {"for": ["α-cristobalite SiO₂(101) with 4.9 single silanols per nm²", "β-Si₃N₄(0001) with 6.0 NH₂ and 6.0 NH per nm²"], "about": "Plane-wave PAW DFT on slabs in VASP 6.6.1, with no zero-point terms. A learned potential proposed the structures, r²SCAN+rVV10 converged them, and any other method is a single point on those. This sort of step missed our check against measurements. Against 4 measured apparent activation energies, of silanes with silica's OH and of water with Al–CH₃, with zero-point terms added, r²SCAN+rVV10 was off by 0.27 eV on average (31% of their mean size), and too low in 2. On the same structures the error was 0.26 eV (30%) in HSE06-D3(BJ), 0.28 eV (33%) in rev-vdW-DF2, 0.48 eV (56%) in RPBE. Of 5 differences over 0.3 eV between those cases, r²SCAN+rVV10 had the right sign in 3, and was off by 0.45 eV (55%) on average. One reference was measured in supercritical CO₂, and one is our slope through two measured rates. No barrier of a metal precursor, or on a nitride, was checked. As a rough test of energies, one molecule's ligand exchanges in r²SCAN+rVV10 released this share of a whole cycle's measured heat, which includes the film's condensation: 72% for Al₂O₃. These checks, and any counts of repeated searches, are from calculations in our DFT code, another code. On our DFT code's structures for 81 cases, VASP's barriers and energies differed from that code's by a mean 0.016 eV in r²SCAN+rVV10 (1.4% of their mean size), by 0.009 eV or less in HSE06-D3(BJ) and RPBE (under 1%), and by 0.031 eV in rev-vdW-DF2 (3%). In the 38 quickest of 64 cases that were repeated whole, r²SCAN+rVV10's values differed by a median 0.013 eV (1%). But three of those searches ended with another path or site, and had values up to fourfold, or 1.5 eV, apart. RPBE has no dispersion term, so can put a state that dispersion binds, as it does a large adsorbed molecule, far too high. The methods' agreement is therefore also counted without it. A value “on a cluster” is a hybrid's on the slab, corrected to the named method on a cluster that is cut from it, and so isn't independent of that hybrid's."}], "members": [{"member": "Si(100)-(2×1), with one H on each dimer atom", "r²SCAN+rVV10": 1.97, "CCSD(T) on a cluster": 2.15, "HSE06-D3(BJ)": 1.91, "rev-vdW-DF2": 1.88, "RPBE": 2.43, "ωB97M-V on a cluster": 2.11}, {"member": "α-cristobalite SiO₂(101) with 4.9 single silanols per nm²", "r²SCAN+rVV10": 1.09, "CCSD(T) on a cluster": 1.28, "HSE06-D3(BJ)": 1.19, "rev-vdW-DF2": 0.98, "RPBE": 1.4, "ωB97M-V on a cluster": 1.27}, {"member": "β-Si₃N₄(0001) with 6.0 NH₂ and 6.0 NH per nm²", "r²SCAN+rVV10": 1.14, "HSE06-D3(BJ)": 1.19, "rev-vdW-DF2": 1.13, "RPBE": 2.06, "ωB97M-V on a cluster": 1.28}], "agreement": {"margin": 0.03, "all methods but CCSD(T) on a cluster and RPBE and ωB97M-V on a cluster": {"on_each_member's_sign": {"agree": 3, "disagree": 0}, "on_each_pair's_order": {"agree": 2, "disagree": 0, "too_close_to_tell": 1}}, "all methods": {"on_each_member's_sign": {"agree": 3, "disagree": 0}, "on_each_pair's_order": {"agree": 2, "disagree": 0, "too_close_to_tell": 1}}, "HSE06-D3(BJ) against r²SCAN+rVV10": {"on_each_member's_sign": {"agree": 3, "disagree": 0}, "on_each_pair's_order": {"agree": 2, "disagree": 0, "too_close_to_tell": 1}, "mean_difference": 0.03, "mean_absolute_difference_as_percent_of_the_mean_size": 5.0, "mean_absolute_difference_in_changes_between_members_as_percent_of_their_mean_size": 18.2}, "rev-vdW-DF2 against r²SCAN+rVV10": {"on_each_member's_sign": {"agree": 3, "disagree": 0}, "on_each_pair's_order": {"agree": 3, "disagree": 0}, "mean_difference": -0.07, "mean_absolute_difference_as_percent_of_the_mean_size": 5.0, "mean_absolute_difference_in_changes_between_members_as_percent_of_their_mean_size": 11.4}, "RPBE against r²SCAN+rVV10": {"on_each_member's_sign": {"agree": 3, "disagree": 0}, "on_each_pair's_order": {"agree": 3, "disagree": 0}, "mean_difference": 0.563, "mean_absolute_difference_as_percent_of_the_mean_size": 40.2, "mean_absolute_difference_in_changes_between_members_as_percent_of_their_mean_size": 69.3}, "ωB97M-V on a cluster against r²SCAN+rVV10": {"on_each_member's_sign": {"agree": 3, "disagree": 0}, "on_each_pair's_order": {"agree": 2, "disagree": 0, "too_close_to_tell": 1}, "mean_difference": 0.153, "mean_absolute_difference_as_percent_of_the_mean_size": 11.0, "mean_absolute_difference_in_changes_between_members_as_percent_of_their_mean_size": 4.5}, "CCSD(T) on a cluster against r²SCAN+rVV10": {"on_each_member's_sign": {"agree": 2, "disagree": 0}, "on_each_pair's_order": {"agree": 1, "disagree": 0}, "mean_difference": 0.185, "mean_absolute_difference_as_percent_of_the_mean_size": 12.1, "mean_absolute_difference_in_changes_between_members_as_percent_of_their_mean_size": 1.1}}}, {"quantity": "the saddle's energy from the gas, in eV", "methods_and_checks": [{"for": ["Si(100)-(2×1), with one H on each dimer atom"], "about": "Plane-wave PAW DFT on slabs in VASP 6.6.1, with no zero-point terms. A learned potential proposed the structures, r²SCAN+rVV10 converged them, and any other method is a single point on those. This sort of step hasn't been checked against measurements. Where 17 of our saddles' energies from the gas were set against experiments, mostly for small molecules on silicon and metals, r²SCAN+rVV10 was off by 0.38 eV on average (70% of their mean size), and too low in 16. On the same structures the error was 0.30 eV (55%) in rev-vdW-DF2, 0.28 eV (51%) in RPBE. These checks, and any counts of repeated searches, are from calculations in our DFT code, another code. On our DFT code's structures for 81 cases, VASP's barriers and energies differed from that code's by a mean 0.016 eV in r²SCAN+rVV10 (1.4% of their mean size), by 0.009 eV or less in HSE06-D3(BJ) and RPBE (under 1%), and by 0.031 eV in rev-vdW-DF2 (3%). In the 38 quickest of 64 cases that were repeated whole, r²SCAN+rVV10's values differed by a median 0.013 eV (1%). But three of those searches ended with another path or site, and had values up to fourfold, or 1.5 eV, apart. RPBE has no dispersion term, so can put a state that dispersion binds, as it does a large adsorbed molecule, far too high. The methods' agreement is therefore also counted without it. A value “on a cluster” is a hybrid's on the slab, corrected to the named method on a cluster that is cut from it, and so isn't independent of that hybrid's."}, {"for": ["α-cristobalite SiO₂(101) with 4.9 single silanols per nm²", "β-Si₃N₄(0001) with 6.0 NH₂ and 6.0 NH per nm²"], "about": "Plane-wave PAW DFT on slabs in VASP 6.6.1, with no zero-point terms. A learned potential proposed the structures, r²SCAN+rVV10 converged them, and any other method is a single point on those. This sort of step missed our check against measurements. Against 4 measured apparent activation energies, of silanes with silica's OH and of water with Al–CH₃, with zero-point terms added, r²SCAN+rVV10 was off by 0.27 eV on average (31% of their mean size), and too low in 2. On the same structures the error was 0.26 eV (30%) in HSE06-D3(BJ), 0.28 eV (33%) in rev-vdW-DF2, 0.48 eV (56%) in RPBE. Of 5 differences over 0.3 eV between those cases, r²SCAN+rVV10 had the right sign in 3, and was off by 0.45 eV (55%) on average. One reference was measured in supercritical CO₂, and one is our slope through two measured rates. No barrier of a metal precursor, or on a nitride, was checked. As a rough test of energies, one molecule's ligand exchanges in r²SCAN+rVV10 released this share of a whole cycle's measured heat, which includes the film's condensation: 72% for Al₂O₃. These checks, and any counts of repeated searches, are from calculations in our DFT code, another code. On our DFT code's structures for 81 cases, VASP's barriers and energies differed from that code's by a mean 0.016 eV in r²SCAN+rVV10 (1.4% of their mean size), by 0.009 eV or less in HSE06-D3(BJ) and RPBE (under 1%), and by 0.031 eV in rev-vdW-DF2 (3%). In the 38 quickest of 64 cases that were repeated whole, r²SCAN+rVV10's values differed by a median 0.013 eV (1%). But three of those searches ended with another path or site, and had values up to fourfold, or 1.5 eV, apart. RPBE has no dispersion term, so can put a state that dispersion binds, as it does a large adsorbed molecule, far too high. The methods' agreement is therefore also counted without it. A value “on a cluster” is a hybrid's on the slab, corrected to the named method on a cluster that is cut from it, and so isn't independent of that hybrid's."}], "members": [{"member": "Si(100)-(2×1), with one H on each dimer atom", "r²SCAN+rVV10": 1.59, "CCSD(T) on a cluster": 1.72, "HSE06-D3(BJ)": 1.47, "rev-vdW-DF2": 1.48, "RPBE": 2.43, "ωB97M-V on a cluster": 1.69}, {"member": "α-cristobalite SiO₂(101) with 4.9 single silanols per nm²", "r²SCAN+rVV10": 0.14, "CCSD(T) on a cluster": 0.34, "HSE06-D3(BJ)": 0.25, "rev-vdW-DF2": 0.14, "RPBE": 1.4, "ωB97M-V on a cluster": 0.33}, {"member": "β-Si₃N₄(0001) with 6.0 NH₂ and 6.0 NH per nm²", "r²SCAN+rVV10": 0.57, "HSE06-D3(BJ)": 0.62, "rev-vdW-DF2": 0.62, "RPBE": 2.06, "ωB97M-V on a cluster": 0.73}], "agreement": {"margin": 0.03, "all methods but CCSD(T) on a cluster and RPBE and ωB97M-V on a cluster": {"on_each_member's_sign": {"agree": 3, "disagree": 0}, "on_each_pair's_order": {"agree": 3, "disagree": 0}}, "all methods": {"on_each_member's_sign": {"agree": 3, "disagree": 0}, "on_each_pair's_order": {"agree": 3, "disagree": 0}}, "HSE06-D3(BJ) against r²SCAN+rVV10": {"on_each_member's_sign": {"agree": 3, "disagree": 0}, "on_each_pair's_order": {"agree": 3, "disagree": 0}, "mean_difference": 0.0133, "mean_absolute_difference_as_percent_of_the_mean_size": 12.2, "mean_absolute_difference_in_changes_between_members_as_percent_of_their_mean_size": 15.9}, "rev-vdW-DF2 against r²SCAN+rVV10": {"on_each_member's_sign": {"agree": 3, "disagree": 0}, "on_each_pair's_order": {"agree": 3, "disagree": 0}, "mean_difference": -0.02, "mean_absolute_difference_as_percent_of_the_mean_size": 7.0, "mean_absolute_difference_in_changes_between_members_as_percent_of_their_mean_size": 11.0}, "RPBE against r²SCAN+rVV10": {"on_each_member's_sign": {"agree": 3, "disagree": 0}, "on_each_pair's_order": {"agree": 3, "disagree": 0}, "mean_difference": 1.2, "mean_absolute_difference_as_percent_of_the_mean_size": 156.1, "mean_absolute_difference_in_changes_between_members_as_percent_of_their_mean_size": 44.8}, "ωB97M-V on a cluster against r²SCAN+rVV10": {"on_each_member's_sign": {"agree": 3, "disagree": 0}, "on_each_pair's_order": {"agree": 3, "disagree": 0}, "mean_difference": 0.15, "mean_absolute_difference_as_percent_of_the_mean_size": 19.6, "mean_absolute_difference_in_changes_between_members_as_percent_of_their_mean_size": 6.2}, "CCSD(T) on a cluster against r²SCAN+rVV10": {"on_each_member's_sign": {"agree": 2, "disagree": 0}, "on_each_pair's_order": {"agree": 1, "disagree": 0}, "mean_difference": 0.165, "mean_absolute_difference_as_percent_of_the_mean_size": 19.1, "mean_absolute_difference_in_changes_between_members_as_percent_of_their_mean_size": 4.8}}}, {"quantity": "the adsorption energy, in eV", "methods_and_checks": [{"for": ["Si(100)-(2×1), with one H on each dimer atom"], "about": "Plane-wave PAW DFT on slabs in VASP 6.6.1, with no zero-point terms. A learned potential proposed the structures, r²SCAN+rVV10 converged them, and any other method is a single point on those. This sort of step hasn't been checked against measurements. Where 17 of our saddles' energies from the gas were set against experiments, mostly for small molecules on silicon and metals, r²SCAN+rVV10 was off by 0.38 eV on average (70% of their mean size), and too low in 16. On the same structures the error was 0.30 eV (55%) in rev-vdW-DF2, 0.28 eV (51%) in RPBE. These checks, and any counts of repeated searches, are from calculations in our DFT code, another code. On our DFT code's structures for 81 cases, VASP's barriers and energies differed from that code's by a mean 0.016 eV in r²SCAN+rVV10 (1.4% of their mean size), by 0.009 eV or less in HSE06-D3(BJ) and RPBE (under 1%), and by 0.031 eV in rev-vdW-DF2 (3%). In the 38 quickest of 64 cases that were repeated whole, r²SCAN+rVV10's values differed by a median 0.013 eV (1%). But three of those searches ended with another path or site, and had values up to fourfold, or 1.5 eV, apart. RPBE has no dispersion term, so can put a state that dispersion binds, as it does a large adsorbed molecule, far too high. The methods' agreement is therefore also counted without it. A value “on a cluster” is a hybrid's on the slab, corrected to the named method on a cluster that is cut from it, and so isn't independent of that hybrid's."}, {"for": ["α-cristobalite SiO₂(101) with 4.9 single silanols per nm²", "β-Si₃N₄(0001) with 6.0 NH₂ and 6.0 NH per nm²"], "about": "Plane-wave PAW DFT on slabs in VASP 6.6.1, with no zero-point terms. A learned potential proposed the structures, r²SCAN+rVV10 converged them, and any other method is a single point on those. This sort of step missed our check against measurements. Against 4 measured apparent activation energies, of silanes with silica's OH and of water with Al–CH₃, with zero-point terms added, r²SCAN+rVV10 was off by 0.27 eV on average (31% of their mean size), and too low in 2. On the same structures the error was 0.26 eV (30%) in HSE06-D3(BJ), 0.28 eV (33%) in rev-vdW-DF2, 0.48 eV (56%) in RPBE. Of 5 differences over 0.3 eV between those cases, r²SCAN+rVV10 had the right sign in 3, and was off by 0.45 eV (55%) on average. One reference was measured in supercritical CO₂, and one is our slope through two measured rates. No barrier of a metal precursor, or on a nitride, was checked. As a rough test of energies, one molecule's ligand exchanges in r²SCAN+rVV10 released this share of a whole cycle's measured heat, which includes the film's condensation: 72% for Al₂O₃. These checks, and any counts of repeated searches, are from calculations in our DFT code, another code. On our DFT code's structures for 81 cases, VASP's barriers and energies differed from that code's by a mean 0.016 eV in r²SCAN+rVV10 (1.4% of their mean size), by 0.009 eV or less in HSE06-D3(BJ) and RPBE (under 1%), and by 0.031 eV in rev-vdW-DF2 (3%). In the 38 quickest of 64 cases that were repeated whole, r²SCAN+rVV10's values differed by a median 0.013 eV (1%). But three of those searches ended with another path or site, and had values up to fourfold, or 1.5 eV, apart. RPBE has no dispersion term, so can put a state that dispersion binds, as it does a large adsorbed molecule, far too high. The methods' agreement is therefore also counted without it. A value “on a cluster” is a hybrid's on the slab, corrected to the named method on a cluster that is cut from it, and so isn't independent of that hybrid's."}], "members": [{"member": "Si(100)-(2×1), with one H on each dimer atom", "r²SCAN+rVV10": -0.38, "CCSD(T) on a cluster": -0.43, "HSE06-D3(BJ)": -0.44, "rev-vdW-DF2": -0.4, "RPBE": 0.28, "ωB97M-V on a cluster": -0.43}, {"member": "α-cristobalite SiO₂(101) with 4.9 single silanols per nm²", "r²SCAN+rVV10": -0.95, "CCSD(T) on a cluster": -0.94, "HSE06-D3(BJ)": -0.94, "rev-vdW-DF2": -0.84, "RPBE": 0.1, "ωB97M-V on a cluster": -0.94}, {"member": "β-Si₃N₄(0001) with 6.0 NH₂ and 6.0 NH per nm²", "r²SCAN+rVV10": -0.57, "HSE06-D3(BJ)": -0.57, "rev-vdW-DF2": -0.51, "RPBE": 0.27, "ωB97M-V on a cluster": -0.55}], "agreement": {"margin": 0.03, "all methods but CCSD(T) on a cluster and RPBE and ωB97M-V on a cluster": {"on_each_member's_sign": {"agree": 3, "disagree": 0}, "on_each_pair's_order": {"agree": 3, "disagree": 0}}, "all methods": {"on_each_member's_sign": {"agree": 0, "disagree": 3}, "on_each_pair's_order": {"agree": 2, "disagree": 0, "too_close_to_tell": 1}}, "HSE06-D3(BJ) against r²SCAN+rVV10": {"on_each_member's_sign": {"agree": 3, "disagree": 0}, "on_each_pair's_order": {"agree": 3, "disagree": 0}, "mean_difference": -0.0167, "mean_absolute_difference_as_percent_of_the_mean_size": 3.7, "mean_absolute_difference_in_changes_between_members_as_percent_of_their_mean_size": 12.3}, "rev-vdW-DF2 against r²SCAN+rVV10": {"on_each_member's_sign": {"agree": 3, "disagree": 0}, "on_each_pair's_order": {"agree": 3, "disagree": 0}, "mean_difference": 0.05, "mean_absolute_difference_as_percent_of_the_mean_size": 10.0, "mean_absolute_difference_in_changes_between_members_as_percent_of_their_mean_size": 22.8}, "RPBE against r²SCAN+rVV10": {"on_each_member's_sign": {"agree": 0, "disagree": 3}, "on_each_pair's_order": {"agree": 2, "disagree": 0, "too_close_to_tell": 1}, "mean_difference": 0.85, "mean_absolute_difference_as_percent_of_the_mean_size": 134.2, "mean_absolute_difference_in_changes_between_members_as_percent_of_their_mean_size": 68.4}, "ωB97M-V on a cluster against r²SCAN+rVV10": {"on_each_member's_sign": {"agree": 3, "disagree": 0}, "on_each_pair's_order": {"agree": 3, "disagree": 0}, "mean_difference": -0.00667, "mean_absolute_difference_as_percent_of_the_mean_size": 4.2, "mean_absolute_difference_in_changes_between_members_as_percent_of_their_mean_size": 12.3}, "CCSD(T) on a cluster against r²SCAN+rVV10": {"on_each_member's_sign": {"agree": 2, "disagree": 0}, "on_each_pair's_order": {"agree": 1, "disagree": 0}, "mean_difference": -0.02, "mean_absolute_difference_as_percent_of_the_mean_size": 4.5, "mean_absolute_difference_in_changes_between_members_as_percent_of_their_mean_size": 10.5}}}, {"quantity": "the reaction energy, in eV", "methods_and_checks": [{"for": ["Si(100)-(2×1), with one H on each dimer atom"], "about": "Plane-wave PAW DFT on slabs in VASP 6.6.1, with no zero-point terms. A learned potential proposed the structures, r²SCAN+rVV10 converged them, and any other method is a single point on those. This sort of step hasn't been checked against measurements. Where 17 of our saddles' energies from the gas were set against experiments, mostly for small molecules on silicon and metals, r²SCAN+rVV10 was off by 0.38 eV on average (70% of their mean size), and too low in 16. On the same structures the error was 0.30 eV (55%) in rev-vdW-DF2, 0.28 eV (51%) in RPBE. These checks, and any counts of repeated searches, are from calculations in our DFT code, another code. On our DFT code's structures for 81 cases, VASP's barriers and energies differed from that code's by a mean 0.016 eV in r²SCAN+rVV10 (1.4% of their mean size), by 0.009 eV or less in HSE06-D3(BJ) and RPBE (under 1%), and by 0.031 eV in rev-vdW-DF2 (3%). In the 38 quickest of 64 cases that were repeated whole, r²SCAN+rVV10's values differed by a median 0.013 eV (1%). But three of those searches ended with another path or site, and had values up to fourfold, or 1.5 eV, apart. RPBE has no dispersion term, so can put a state that dispersion binds, as it does a large adsorbed molecule, far too high. The methods' agreement is therefore also counted without it. A value “on a cluster” is a hybrid's on the slab, corrected to the named method on a cluster that is cut from it, and so isn't independent of that hybrid's."}, {"for": ["α-cristobalite SiO₂(101) with 4.9 single silanols per nm²", "β-Si₃N₄(0001) with 6.0 NH₂ and 6.0 NH per nm²"], "about": "Plane-wave PAW DFT on slabs in VASP 6.6.1, with no zero-point terms. A learned potential proposed the structures, r²SCAN+rVV10 converged them, and any other method is a single point on those. This sort of step missed our check against measurements. Against 4 measured apparent activation energies, of silanes with silica's OH and of water with Al–CH₃, with zero-point terms added, r²SCAN+rVV10 was off by 0.27 eV on average (31% of their mean size), and too low in 2. On the same structures the error was 0.26 eV (30%) in HSE06-D3(BJ), 0.28 eV (33%) in rev-vdW-DF2, 0.48 eV (56%) in RPBE. Of 5 differences over 0.3 eV between those cases, r²SCAN+rVV10 had the right sign in 3, and was off by 0.45 eV (55%) on average. One reference was measured in supercritical CO₂, and one is our slope through two measured rates. No barrier of a metal precursor, or on a nitride, was checked. As a rough test of energies, one molecule's ligand exchanges in r²SCAN+rVV10 released this share of a whole cycle's measured heat, which includes the film's condensation: 72% for Al₂O₃. These checks, and any counts of repeated searches, are from calculations in our DFT code, another code. On our DFT code's structures for 81 cases, VASP's barriers and energies differed from that code's by a mean 0.016 eV in r²SCAN+rVV10 (1.4% of their mean size), by 0.009 eV or less in HSE06-D3(BJ) and RPBE (under 1%), and by 0.031 eV in rev-vdW-DF2 (3%). In the 38 quickest of 64 cases that were repeated whole, r²SCAN+rVV10's values differed by a median 0.013 eV (1%). But three of those searches ended with another path or site, and had values up to fourfold, or 1.5 eV, apart. RPBE has no dispersion term, so can put a state that dispersion binds, as it does a large adsorbed molecule, far too high. The methods' agreement is therefore also counted without it. A value “on a cluster” is a hybrid's on the slab, corrected to the named method on a cluster that is cut from it, and so isn't independent of that hybrid's."}], "members": [{"member": "Si(100)-(2×1), with one H on each dimer atom", "r²SCAN+rVV10": 1.12, "CCSD(T) on a cluster": 1.11, "HSE06-D3(BJ)": 0.97, "rev-vdW-DF2": 1.01, "RPBE": 1.32, "ωB97M-V on a cluster": 1.12}, {"member": "α-cristobalite SiO₂(101) with 4.9 single silanols per nm²", "r²SCAN+rVV10": -0.4, "CCSD(T) on a cluster": -0.43, "HSE06-D3(BJ)": -0.45, "rev-vdW-DF2": -0.36, "RPBE": 0.06, "ωB97M-V on a cluster": -0.44}, {"member": "β-Si₃N₄(0001) with 6.0 NH₂ and 6.0 NH per nm²", "r²SCAN+rVV10": 0.03, "HSE06-D3(BJ)": -0.06, "rev-vdW-DF2": 0.04, "RPBE": 0.48, "ωB97M-V on a cluster": 0.01}], "agreement": {"margin": 0.03, "all methods but CCSD(T) on a cluster and RPBE and ωB97M-V on a cluster": {"on_each_member's_sign": {"agree": 2, "disagree": 1}, "on_each_pair's_order": {"agree": 3, "disagree": 0}}, "all methods": {"on_each_member's_sign": {"agree": 1, "disagree": 2}, "on_each_pair's_order": {"agree": 3, "disagree": 0}}, "HSE06-D3(BJ) against r²SCAN+rVV10": {"on_each_member's_sign": {"agree": 2, "disagree": 0, "too_close_to_tell": 1}, "on_each_pair's_order": {"agree": 3, "disagree": 0}, "mean_difference": -0.0967, "mean_absolute_difference_as_percent_of_the_mean_size": 18.7, "mean_absolute_difference_in_changes_between_members_as_percent_of_their_mean_size": 6.6}, "rev-vdW-DF2 against r²SCAN+rVV10": {"on_each_member's_sign": {"agree": 2, "disagree": 0, "too_close_to_tell": 1}, "on_each_pair's_order": {"agree": 3, "disagree": 0}, "mean_difference": -0.02, "mean_absolute_difference_as_percent_of_the_mean_size": 10.3, "mean_absolute_difference_in_changes_between_members_as_percent_of_their_mean_size": 9.9}, "RPBE against r²SCAN+rVV10": {"on_each_member's_sign": {"agree": 1, "disagree": 1, "too_close_to_tell": 1}, "on_each_pair's_order": {"agree": 3, "disagree": 0}, "mean_difference": 0.37, "mean_absolute_difference_as_percent_of_the_mean_size": 71.6, "mean_absolute_difference_in_changes_between_members_as_percent_of_their_mean_size": 17.1}, "ωB97M-V on a cluster against r²SCAN+rVV10": {"on_each_member's_sign": {"agree": 2, "disagree": 0, "too_close_to_tell": 1}, "on_each_pair's_order": {"agree": 3, "disagree": 0}, "mean_difference": -0.02, "mean_absolute_difference_as_percent_of_the_mean_size": 3.9, "mean_absolute_difference_in_changes_between_members_as_percent_of_their_mean_size": 2.6}, "CCSD(T) on a cluster against r²SCAN+rVV10": {"on_each_member's_sign": {"agree": 2, "disagree": 0}, "on_each_pair's_order": {"agree": 1, "disagree": 0}, "mean_difference": -0.02, "mean_absolute_difference_as_percent_of_the_mean_size": 2.6, "mean_absolute_difference_in_changes_between_members_as_percent_of_their_mean_size": 1.3}}}]}